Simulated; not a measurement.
{"formula": "Ca2Au4GaAl3", "space_group": "P-4m2", "property": "electric field gradients and quadrupole couplings", "method": {"name": "r²SCAN", "program": "dft", "known_error": "In our tests on 74 crystals, 83 quadrupole couplings of various elements lay typically 10% from the measured ones, and within 25% four times in five, though small ones can be far off."}, "notes": ["Spin–orbit coupling is left out, which can move the gradients at and beside Au. In our tests it moved some heavy elements' by next to nothing, and Bi's in Bi₂Se₃ by over half."], "caution": "Some of these results are doubtful; see the notes after them.", "structure": {"cell": {"a": 4.376, "c": 10.523}, "sites": [["Ca", "2g", 0, 0.5, 0.2515], ["Au", "1a", 0, 0, 0], ["Au", "1b", 0.5, 0.5, 0], ["Au", "2g", 0, 0.5, 0.6352], ["Ga", "1c", 0.5, 0.5, 0.5], ["Al", "1d", 0, 0, 0.5], ["Al", "2g", 0, 0.5, 0.8724]], "relaxed_in": "r²SCAN", "starting_structure": "a calculated one from the Alexandria database"}, "values": {"sites": null}, "ground_state": {"method": "r²SCAN", "program": "dft", "energy_above_hull_meV_per_atom": 13, "magnetic_order": "none"}, "notes_on_the_results": {"notes": ["The gradients are for atoms at rest. Vzz is the tensor's principal value of largest size, in 10²¹ V/m², and η its asymmetry. C_Q is the size of eQVzz/h, for ¹⁹⁷Au, which has spin 3/2 and Q = +547 mb (Stone, IAEA, INDC(NDS)-0833, 2021). A site's number counts its element's sites in the structure's order. None is given as a value, since a gradient at Au didn't settle.", "At Au1, Vzz = +2.94 along c and η = 0, so ¹⁹⁷Au has C_Q = 38.9 MHz and its NQR line at 19.5 MHz. A coarser mesh of k-points changes it by 17%.", "The gradient at Au2 didn't settle, since its Vzz of about +1.88 changes by 0.61 on a coarser mesh of k-points.", "The gradient at Au3 didn't settle, since its Vzz of about −0.62 changes by 0.38 on a coarser mesh of k-points.", "By Löwdin's projections, Au1's d orbitals hold 9.61 electrons, and dxy + dx²−y² − (dxz + dyz)/2 − dz² is 0.00, with z along the axis of Vzz. These counts move charge from anions to cations, so they compare only between sites with like neighbours, and to about 0.03 electron. A positive imbalance makes Vzz more positive, but uneven p orbitals, which aren't counted, often outweigh it.", "Vzz at other sites: Ca +1.02, Ga −1.29, Al1 −0.93, Al2 −0.57.", "At another element's site that isn't called unsure, a coarser mesh of k-points may change the gradient by up to a quarter, or by 0.04 × 10²¹ V/m² where it is small."]}, "run_times": {"this_property": ["r²SCAN single point with electric field gradients, 2 runs (10 atoms, 800 eV cutoff): 29 s (968 k-points) and 94 s (1,960 k-points) on 16 vCPUs (AMD EPYC).", "r²SCAN single point (10 atoms, 432 k-points): 34 s on 4 vCPUs (AMD EPYC).", "Together these used 35 vCPU-minutes."]}}